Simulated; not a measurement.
{"subject": "A step of wet etching: the Si–Si bond of SiH₂(SiH₃)–SiH₃, attacked in water by F⁻, with 2 further water molecules", "context": "The cluster is a free molecule that stands for one site of silicon, with no lattice to hold it. The etchant is met in ammonium fluoride and buffered HF. Clusters and etchants are crossed systematically, so this needn't be a workable etch, and one step's rate isn't a film's etch rate.", "cluster_smiles": "[SiH3][SiH2:1][SiH3:2]", "etchant_smiles": "[F-:3]", "numbered_atoms": "1 is the centre, 2 leaves it, and 3 or an atom like it attacks. Protons on N, O, S and halogens are free to move, so the names are of the starting forms.", "total_charge": -1, "method": {"search": "A learned potential (OrbMol-v2), with a correction for the solvent that we fitted to DFT, searched at random for the complexes, intermediates and saddles, with protons passing directly or by way of the other molecules. It kept only paths on which the named etchant breaks the named bond, though a water may bind the centre too, and which leave the cluster's other bonds whole. So an attack by another of the molecules, on another bond or on a capping group may be faster. Most of that search ran on a quicker network that we taught to copy the potential, which then refined the lowest. All structures are closed shells, so no path by way of radicals, or of the solid's own electrons and holes, was searched.", "structures_and_vibrations": "B3LYP-D4 in PySCF, in a C-PCM continuum of water with SMD's radii (but at least 2 Å for metals), then converged the lowest candidates, followed each saddle downhill to both its ends by relaxations in short steps, and gave the vibrations, by differences of its forces. Its basis is def2-SVP on H to F, and def2-TZVP on heavier atoms without the main groups' f functions, with diffuse functions on N, chalcogens and halogens. Every structure, vibration and energy here is from DFT or beyond. ", "energies": "Final energies are single points by PySCF, in the def2-TZVPD basis with density fitting, in SMD's continuum of water at 25 °C, with SMD18's radii for Br and I and at least 2 Å for each metal. Elements past Kr have def2's scalar-relativistic core potentials, and there is no other relativity, no spin–orbit coupling and no counterpoise correction. The second continuum is C-PCM, with 1.2 times the van der Waals radii (1.32 Å for H, and at least 2.4 Å for metals) and no surface tensions. The values in a vacuum are on the same structures. There most ions with two or more negative charges don't bind their last electrons, which only the basis holds in. CCSD(T) is a composite estimate of its basis limit in a vacuum, with ωB97M-V's solvation energy added: Hartree–Fock in quadruple zeta, MP2's correlation extrapolated from triple and quadruple zeta (both by PySCF), and Psi4's DLPNO-CCSD(T) less its local MP2 in triple zeta, with its normal cut-offs, but for a tight one on pairs and looser ones on triples. The bases are jun-cc-pV(n+d)Z for H, B to F and Al to Cl, cc-pwCVnZ for the d block, and aug-cc-pwCVnZ less its highest diffuse shell for the heavier p block, with core potentials from Cu on. The d block's outer cores and the heavier p block's d shells are correlated, and other cores are frozen. On 14 small reactions of ours, the local approximation was 0.014 eV (0.6% of their mean size) from canonical CCSD(T) on average, and at most 0.04 eV (3%), and bound every complex a little too weakly.", "charges_and_bond_orders": "Charges, Wiberg's bond orders (both in intrinsic atomic orbitals) and frontier levels are ωB97M-V's in SMD. Atoms are numbered by their lines in that point's own structure, and angles are in degrees.", "free_energies": "A free energy adds to each method's energy the zero-point and thermal terms of a rigid rotor and harmonic oscillator, with Grimme's free-rotor entropy for soft modes, at 1 mol/L. Each state is the lowest arrangement that was found for it, with no symmetry number or entropy of conformers, so values are for one bond. Changes of conformer and of hydrogen bonds, the moves of protons away from an intermediate's centre or within the reactants' and products' complexes, and a metal's uptake of water are all taken to be fast.", "barriers_and_rates": "The barrier is the largest rise in free energy along the path, from the separate reactants, their complex, or any intermediate that is reached before that rise's top. B3LYP-D4, with estimated thermal terms, judges which minima off the path are so reached. But where such a minimum seemed deep enough to raise the barrier, and its way in lay within about 30 kJ/mol of that top, ωB97M-V at 25 °C settles it for all methods. Every method's barrier is along the path that is lowest by ωB97M-V, which needn't be its own lowest. Rates are Eyring's, with no tunnelling or recrossing. The continuum is that of pure water at 25 °C at every temperature, which is a rough stand-in for a hot or concentrated bath, and its own entropy is counted in the energy. Bringing molecules together costs a gas's entropy here, so a barrier from the separate reactants probably grows too fast with temperature, by roughly 15 kJ/mol in 100 K, and these rates give no reliable activation energy."}, "known_errors": "These calculations missed their check against measurements, in every method. On 31 measured rates of molecules in water, ωB97M-V's barriers are 13 kJ/mol (17%) off on average, which is over a hundredfold in rate. It orders 49 of 53 clearly different pairs of molecules' rates rightly, but its differences are about as far off as the measured ones are large. Against 19 etch rates of Si, Ge and their compounds, each taken as one site's barrier, it's 27 kJ/mol (30%) off, and orders only 16 of 21 clear pairs rightly, so it doesn't predict selectivities. Its 22 activation energies are 30 kJ/mol (51%) too low on average. No molecule tested an oxidation, fluoride's attack on Si, or any bond of Si or Ge but Si–O, and nothing tested HfO₂, ZrO₂, a low-k film or any III–V compound but AlN. For Si–Si and Si–H bonds, ωB97M-V's barriers are 4 kJ/mol (5%) off on average against five etch rates of silicon, in baths with no oxidant. In our own tests, three new searches in place of the one, with an earlier and less thorough way of following them up, moved 102 barriers by 4 kJ/mol (6%) on average, 13 of them by over 10, and by at most 26. Converging and vibrating the structures again in a triple-zeta basis on every atom moved 21 smaller cases' barriers by 1.2 kJ/mol (1.4%) on average, and by at most 4. The forces leave out the grid's response. Adding it, on a finer grid, moved 34 structures' free energies by 0.3 kJ/mol on average (0.4% of a typical barrier), and by at most 3.", "separate_reactants": {"about": "The zero of every level is the cluster alone at 1 mol/L, and the etchant together with its waters at 1 mol/L, each in the continuum.", "cluster": {"centre": "Si2", "centre's_charge": 0.2, "centre's_neighbours": [{"atoms": "Si2–Si3", "group": "SiH₃, which leaves", "length_ang": 2.348, "bond_order": 1.01, "charge": 0.4}, {"atoms": "Si2–Si1", "group": "SiH₃", "length_ang": 2.347, "bond_order": 1.01, "charge": 0.4, "angle_from_the_leaving_atom": 111}, {"atoms": "Si2–H7", "group": "H", "length_ang": 1.489, "bond_order": 0.96, "charge": -0.11, "angle_from_the_leaving_atom": 110}, {"atoms": "Si2–H8", "group": "H", "length_ang": 1.489, "bond_order": 0.96, "charge": -0.11, "angle_from_the_leaving_atom": 110}], "highest_filled_eV": -9.796, "lowest_empty_eV": 1.121}, "etchant_with_its_waters": {"molecules": "F⁻ + 2 H₂O", "highest_filled_eV": -10.877, "imaginary_modes_counted_as_real_per_cm": ["32i"]}}, "mechanism": "associative: the centre takes a new group, and the bond breaks afterwards", "lowest_path_found": [{"point": "the reactants' complex", "molecules": "Si₃H₈ + F⁻ + 2 H₂O", "free_energy_at_25_C_kJ_per_mol": {"ωB97M-V": 27.0, "PBE0-D3(BJ)": 33.5, "r²SCAN-D4": 27.6, "LC-ωPBE-D3(BJ)": 32.4, "CCSD(T)": 32.0, "ωB97M-V in C-PCM": 30.9}, "energy_without_thermal_terms_by_ωB97M-V_kJ_per_mol": -26.0, "centre": "Si2", "centre's_charge": 0.22, "centre's_neighbours": [{"atoms": "Si2–Si3", "group": "SiH₃, which leaves", "length_ang": 2.342, "bond_order": 1.0, "charge": 0.41}, {"atoms": "Si2–Si1", "group": "SiH₃", "length_ang": 2.341, "bond_order": 1.0, "charge": 0.42, "angle_from_the_leaving_atom": 112}, {"atoms": "Si2–H10", "group": "H", "length_ang": 1.497, "bond_order": 0.94, "charge": -0.15, "angle_from_the_leaving_atom": 109}, {"atoms": "Si2–H11", "group": "H", "length_ang": 1.488, "bond_order": 0.96, "charge": -0.12, "angle_from_the_leaving_atom": 110}]}, {"point": "saddle 1", "what": "Between the two ends of its descents, Si2–F4 forms.", "unstable_mode_per_cm": "97i", "that_mode_mostly_changes": ["Si2–F4"], "free_energy_at_25_C_kJ_per_mol": {"ωB97M-V": 47.7, "PBE0-D3(BJ)": 52.9, "r²SCAN-D4": 49.0, "LC-ωPBE-D3(BJ)": 56.2, "CCSD(T)": 56.2, "ωB97M-V in C-PCM": 45.9}, "energy_without_thermal_terms_by_ωB97M-V_kJ_per_mol": -4.9, "centre": "Si2", "centre's_charge": 0.38, "centre's_neighbours": [{"atoms": "Si2–Si3", "group": "SiH₃, which leaves", "length_ang": 2.342, "bond_order": 0.98, "charge": 0.37}, {"atoms": "Si2–Si1", "group": "SiH₃", "length_ang": 2.398, "bond_order": 0.91, "charge": 0.27, "angle_from_the_leaving_atom": 101}, {"atoms": "Si2–F4", "group": "F", "length_ang": 2.181, "bond_order": 0.16, "charge": -0.73, "hydrogen_bonds_accepted": 1, "angle_from_the_leaving_atom": 78}, {"atoms": "Si2–H10", "group": "H", "length_ang": 1.486, "bond_order": 0.94, "charge": -0.14, "angle_from_the_leaving_atom": 118}, {"atoms": "Si2–H11", "group": "H", "length_ang": 1.487, "bond_order": 0.93, "charge": -0.15, "angle_from_the_leaving_atom": 118}]}, {"point": "intermediate 1", "what": "an adduct", "molecules": "Si₃H₈F⁻ + 2 H₂O", "free_energy_at_25_C_kJ_per_mol": {"ωB97M-V": 39.2, "PBE0-D3(BJ)": 46.0, "r²SCAN-D4": 40.4, "LC-ωPBE-D3(BJ)": 49.5, "CCSD(T)": 47.6, "ωB97M-V in C-PCM": 36.4}, "energy_without_thermal_terms_by_ωB97M-V_kJ_per_mol": -16.0, "centre": "Si2", "centre's_charge": 0.41, "centre's_neighbours": [{"atoms": "Si2–Si3", "group": "SiH₃, which leaves", "length_ang": 2.344, "bond_order": 0.98, "charge": 0.35}, {"atoms": "Si2–Si1", "group": "SiH₃", "length_ang": 2.343, "bond_order": 0.98, "charge": 0.35, "angle_from_the_leaving_atom": 118}, {"atoms": "Si2–F4", "group": "F", "length_ang": 1.927, "bond_order": 0.25, "charge": -0.69, "hydrogen_bonds_accepted": 1, "angle_from_the_leaving_atom": 91}, {"atoms": "Si2–H10", "group": "H", "length_ang": 1.57, "bond_order": 0.77, "charge": -0.28, "angle_from_the_leaving_atom": 90}, {"atoms": "Si2–H11", "group": "H", "length_ang": 1.493, "bond_order": 0.92, "charge": -0.16, "angle_from_the_leaving_atom": 121}]}, {"point": "held point 1", "what": "No lower saddle was found for this part, in which Si2–Si3 breaks. In its place this is the structure relaxed with Si2–Si3 held apart, from which DFT falls to the bonded side when it's let go.", "force_left_on_that_bond_eV_per_ang": 0.12, "free_energy_at_25_C_kJ_per_mol": {"ωB97M-V": 80.7, "PBE0-D3(BJ)": 94.9, "r²SCAN-D4": 90.2, "LC-ωPBE-D3(BJ)": 106.6, "CCSD(T)": 88.1, "ωB97M-V in C-PCM": 77.7}, "energy_without_thermal_terms_by_ωB97M-V_kJ_per_mol": 36.5, "centre": "Si2", "centre's_charge": 0.91, "centre's_neighbours": [{"atoms": "Si2–Si3", "group": "SiH₃, which leaves", "length_ang": 4.216, "bond_order": 0, "charge": -0.31}, {"atoms": "Si2–Si1", "group": "SiH₃", "length_ang": 2.351, "bond_order": 0.98, "charge": 0.35, "angle_from_the_leaving_atom": 67}, {"atoms": "Si2–F4", "group": "F", "length_ang": 1.643, "bond_order": 0.6, "charge": -0.6, "hydrogen_bonds_accepted": 0, "angle_from_the_leaving_atom": 158}, {"atoms": "Si2–H10", "group": "H", "length_ang": 1.478, "bond_order": 0.92, "charge": -0.16, "angle_from_the_leaving_atom": 61}, {"atoms": "Si2–H11", "group": "H", "length_ang": 1.484, "bond_order": 0.92, "charge": -0.16, "angle_from_the_leaving_atom": 97}]}, {"point": "intermediate 2", "what": "an intermediate with the bond broken and a new group on the centre", "molecules": "Si₂H₅F + SiH₃⁻ + 2 H₂O", "free_energy_at_25_C_kJ_per_mol": {"ωB97M-V": 75.0, "PBE0-D3(BJ)": 91.8, "r²SCAN-D4": 86.1, "LC-ωPBE-D3(BJ)": 102.9, "CCSD(T)": 86.9, "ωB97M-V in C-PCM": 68.2}, "energy_without_thermal_terms_by_ωB97M-V_kJ_per_mol": 23.1, "centre": "Si2", "centre's_charge": 0.89, "centre's_neighbours": [{"atoms": "Si2–Si3", "group": "SiH₃, which leaves", "length_ang": 4.19, "bond_order": 0, "charge": -0.3}, {"atoms": "Si2–Si1", "group": "SiH₃", "length_ang": 2.342, "bond_order": 0.98, "charge": 0.36, "angle_from_the_leaving_atom": 68}, {"atoms": "Si2–F4", "group": "F", "length_ang": 1.673, "bond_order": 0.54, "charge": -0.63, "hydrogen_bonds_accepted": 0, "angle_from_the_leaving_atom": 97}, {"atoms": "Si2–H10", "group": "H", "length_ang": 1.475, "bond_order": 0.92, "charge": -0.17, "angle_from_the_leaving_atom": 54}, {"atoms": "Si2–H11", "group": "H", "length_ang": 1.481, "bond_order": 0.92, "charge": -0.17, "angle_from_the_leaving_atom": 160}]}, {"point": "saddle 2", "what": "Between the two ends of its descents, Si2–O5 forms and H16 moves from O5 to Si3.", "unstable_mode_per_cm": "644i", "that_mode_mostly_changes": ["Si3–H16", "O5–H16"], "free_energy_at_25_C_kJ_per_mol": {"ωB97M-V": 79.2, "PBE0-D3(BJ)": 89.5, "r²SCAN-D4": 79.0, "LC-ωPBE-D3(BJ)": 101.0, "CCSD(T)": 91.3, "ωB97M-V in C-PCM": 73.7}, "energy_without_thermal_terms_by_ωB97M-V_kJ_per_mol": 36.8, "centre": "Si2", "centre's_charge": 0.89, "centre's_neighbours": [{"atoms": "Si2–Si3", "group": "SiH₃, which leaves", "length_ang": 4.282, "bond_order": 0, "charge": -0.1}, {"atoms": "Si2–Si1", "group": "SiH₃", "length_ang": 2.347, "bond_order": 0.97, "charge": 0.34, "angle_from_the_leaving_atom": 127}, {"atoms": "Si2–F4", "group": "F", "length_ang": 1.717, "bond_order": 0.47, "charge": -0.67, "hydrogen_bonds_accepted": 0, "angle_from_the_leaving_atom": 135}, {"atoms": "Si2–O5", "group": "OH₂", "length_ang": 2.123, "bond_order": 0.29, "charge": -0.74, "hydrogen_bonds_accepted": 1, "angle_from_the_leaving_atom": 43}, {"atoms": "Si2–H10", "group": "H", "length_ang": 1.481, "bond_order": 0.91, "charge": -0.18, "angle_from_the_leaving_atom": 71}, {"atoms": "Si2–H11", "group": "H", "length_ang": 1.479, "bond_order": 0.91, "charge": -0.18, "angle_from_the_leaving_atom": 59}], "other_changing_bonds": [{"atoms": "Si3–H16", "length_ang": 1.946, "bond_order": 0.44}, {"atoms": "O5–H16", "length_ang": 1.152, "bond_order": 0.48}]}, {"point": "the products' complex", "molecules": "Si₂H₆OF⁻ + SiH₄ + H₂O", "free_energy_at_25_C_kJ_per_mol": {"ωB97M-V": -44.2, "PBE0-D3(BJ)": -15.0, "r²SCAN-D4": -29.2, "LC-ωPBE-D3(BJ)": -25.2, "CCSD(T)": -32.0, "ωB97M-V in C-PCM": -41.7}, "energy_without_thermal_terms_by_ωB97M-V_kJ_per_mol": -92.7, "centre": "Si2", "centre's_charge": 0.93, "centre's_neighbours": [{"atoms": "Si2–Si3", "group": "SiH₄, which leaves", "length_ang": 4.039, "bond_order": 0, "charge": 0.58}, {"atoms": "Si2–Si1", "group": "SiH₃", "length_ang": 2.357, "bond_order": 0.94, "charge": 0.29}, {"atoms": "Si2–F4", "group": "F", "length_ang": 1.912, "bond_order": 0.32, "charge": -0.68, "hydrogen_bonds_accepted": 1}, {"atoms": "Si2–O6", "group": "OH", "length_ang": 1.776, "bond_order": 0.56, "charge": -0.98, "hydrogen_bonds_accepted": 0}, {"atoms": "Si2–H10", "group": "H", "length_ang": 1.487, "bond_order": 0.9, "charge": -0.19}, {"atoms": "Si2–H11", "group": "H", "length_ang": 1.493, "bond_order": 0.88, "charge": -0.21}]}], "barrier": {"at_25_C_kJ_per_mol": {"ωB97M-V": 80.7, "PBE0-D3(BJ)": 94.9, "r²SCAN-D4": 90.2, "LC-ωPBE-D3(BJ)": 106.6, "CCSD(T)": 91.3, "ωB97M-V in C-PCM": 77.7}, "range_over_the_methods_kJ_per_mol": 28.9, "that_range_as_percent_of_ωB97M-V's_barrier": 36, "by_ωB97M-V_it_runs": "from the separate reactants to held point 1", "its_parts_by_ωB97M-V_kJ_per_mol": {"energy_in_a_vacuum": -41.2, "the_continuum": 77.7, "zero_point_energy": 0.0, "thermal_enthalpy": 2.6, "minus_T_times_entropy": 41.6}, "the_same_rise_by_the_structures'_B3LYP-D4_kJ_per_mol": 107.8}, "rates": [{"celsius": 25, "barrier_by_ωB97M-V_kJ_per_mol": 80.7, "log10_of_the_rate_per_second_with_1_mol_per_L_of_etchant": {"ωB97M-V": -1.3, "PBE0-D3(BJ)": -3.8, "r²SCAN-D4": -3.0, "LC-ωPBE-D3(BJ)": -5.9, "CCSD(T)": -3.2, "ωB97M-V in C-PCM": -0.8}, "log10_of_the_dilute_rate_constant_from_the_separate_reactants_by_ωB97M-V_L_per_mol_s": -1.3}, {"celsius": 80, "barrier_by_ωB97M-V_kJ_per_mol": 88.6, "log10_of_the_rate_per_second_with_1_mol_per_L_of_etchant": {"ωB97M-V": -0.2, "PBE0-D3(BJ)": -2.3, "r²SCAN-D4": -1.6, "LC-ωPBE-D3(BJ)": -4.1, "CCSD(T)": -1.9, "ωB97M-V in C-PCM": 0.2}}], "net_reaction": {"about": "That bond's reaction with the neutral reagent, between separate molecules in the continuum with no explicit water, each at 1 mol/L but for water, which is pure. Against eight measured equilibria, ωB97M-V's net reactions are 28 kJ/mol (109%) too favourable for the four in which HF replaces a borate's OH, and 6 (47%) off on average for the rest. Against the NBS tables (Wagman et al., J. Phys. Chem. Ref. Data 11, Suppl. 2, 1982), ωB97M-V in SMD hydrates a lone HF 14 kJ/mol (43%) too weakly, and a water 4 kJ/mol (16%) too strongly, which by itself makes the side with HF too high.", "smiles": "F + [SiH3][SiH2][SiH3] >> F[SiH2][SiH3] + [SiH4]", "free_energy_at_25_C_kJ_per_mol": {"ωB97M-V": -104.9, "PBE0-D3(BJ)": -81.4, "r²SCAN-D4": -97.3, "LC-ωPBE-D3(BJ)": -89.7, "CCSD(T)": -98.3, "ωB97M-V in C-PCM": -106.2}, "energy_without_thermal_terms_by_ωB97M-V_kJ_per_mol": -98.1}, "other_saddles_or_held_points": {"about": "These are the structures' own B3LYP-D4 energies, with no thermal terms, above the reactants' complex. None is on the paths above.", "list": [{"between": ["the products' complex", "an intermediate with the bond broken and a new group on the centre"], "is_a_saddle": true, "energy_kJ_per_mol": 76.0, "changing_bonds_ang": ["Si–H 1.89", "O–H 1.20"]}, {"between": ["the reactants' complex", "intermediate 2"], "is_a_saddle": true, "energy_kJ_per_mol": 88.1, "changing_bonds_ang": ["Si–Si 2.93"]}]}, "starts_in_the_search": 8995, "doubts": ["Some of these results are doubtful; see the notes after them."], "series": ["Si–SiH₃, with H or SiH₃ on the centre, in which what changes is the number of SiH₃ groups on the centre", "Si(SiH₃)–SiH₃, with H or OH on the centre, in which what changes is the number of OH groups on the centre", "Si(SiH₃)–SiH₃, with H or F on the centre, in which what changes is the number of F groups on the centre", "MH₂ with two M′H₃ groups, one of which leaves, in which what changes is the elements M and M′", "SiH₂(SiH₃)–SiH₃ with each etchant"], "structures_ang": {"the separate cluster": ["Si 0.111 -1.782 0.814", "Si -0.860 0.305 0.353", "Si 0.521 1.559 -1.073", "H 0.327 -2.533 -0.451", "H 1.427 -1.596 1.481", "H -0.759 -2.597 1.703", "H -2.189 0.105 -0.289", "H -1.071 1.049 1.626", "H -0.070 2.893 -1.359", "H 0.709 0.839 -2.360", "H 1.854 1.757 -0.445"], "the reactants' complex": ["Si 0.750 1.447 -1.655", "Si -1.009 -0.071 -1.374", "Si -0.338 -1.984 -0.203", "F 0.219 0.627 1.066", "O -1.962 0.968 2.357", "O 2.531 -0.108 1.873", "H 0.902 1.806 -3.098", "H 0.522 2.725 -0.932", "H 2.052 0.868 -1.234", "H -1.528 -0.479 -2.717", "H -2.158 0.581 -0.689", "H -0.968 -2.078 1.139", "H -0.729 -3.221 -0.944", "H 1.139 -2.038 -0.049", "H -2.662 0.877 1.695", "H -1.111 0.830 1.842", "H 1.621 0.168 1.546", "H 2.730 -0.916 1.378"], "saddle 1": ["Si -1.656 -1.227 -2.134", "Si -0.215 -1.176 -0.218", "Si 1.524 0.171 -1.022", "F 1.117 -1.104 1.508", "O -1.110 2.405 1.578", "O 0.897 1.034 2.881", "H -0.999 -1.795 -3.354", "H -2.120 0.137 -2.548", "H -2.912 -2.027 -1.963", "H 0.037 -2.634 -0.077", "H -1.171 -0.584 0.755", "H 1.712 1.390 -0.190", "H 1.291 0.641 -2.420", "H 2.815 -0.571 -1.037", "H -0.383 1.916 2.039", "H -1.573 1.720 1.073", "H 1.733 1.513 2.784", "H 1.013 0.190 2.343"], "intermediate 1": ["Si 2.071 -0.262 -0.648", "Si 0.054 0.293 -1.702", "Si -1.927 -0.664 -0.891", "F -0.167 1.831 -0.562", "O -0.303 1.570 2.036", "O 0.050 -1.126 2.481", "H 2.062 -1.706 -0.270", "H 2.435 0.503 0.580", "H 3.216 -0.098 -1.596", "H 0.234 -0.933 -2.667", "H 0.021 1.278 -2.824", "H -2.591 0.010 0.262", "H -2.950 -0.739 -1.978", "H -1.671 -2.074 -0.476", "H -0.276 1.689 1.049", "H -1.199 1.831 2.297", "H -0.066 -0.157 2.329", "H 1.006 -1.246 2.581"], "held point 1": ["Si 0.467 -1.926 0.052", "Si 2.080 -0.245 -0.268", "Si -1.049 0.944 2.296", "F 2.846 -0.552 -1.688", "O -0.214 0.492 -2.973", "O -1.945 1.193 -0.933", "H 1.082 -3.212 -0.380", "H 0.110 -2.036 1.488", "H -0.753 -1.694 -0.758", "H 1.558 1.134 -0.366", "H 3.137 -0.306 0.773", "H -1.514 -0.146 3.262", "H -1.226 2.124 3.253", "H 0.453 0.752 2.533", "H -0.807 0.716 -2.216", "H -0.314 -0.464 -3.086", "H -2.223 2.118 -1.027", "H -1.686 1.108 0.037"], "intermediate 2": ["Si 0.555 -1.901 -0.275", "Si 0.082 -0.317 -1.934", "Si -2.077 0.438 1.577", "F -1.174 -1.013 -2.793", "O 0.810 2.085 1.332", "O 1.987 0.732 -0.700", "H 0.652 -1.298 1.077", "H 1.858 -2.554 -0.585", "H -0.481 -2.969 -0.246", "H -0.512 0.975 -1.540", "H 1.111 -0.189 -2.991", "H -3.530 0.922 1.572", "H -2.212 -0.540 0.409", "H -2.247 -0.602 2.687", "H -0.094 1.646 1.454", "H 1.263 1.943 2.178", "H 1.602 1.256 0.053", "H 2.407 1.388 -1.277"], "saddle 2": ["Si -2.502 -1.023 -0.695", "Si -0.799 -1.159 0.914", "Si 3.048 0.713 0.729", "F -1.690 -1.972 2.137", "O 0.334 -0.089 -0.528", "O -0.570 2.441 -1.265", "H -2.933 0.391 -0.880", "H -3.711 -1.812 -0.325", "H -2.031 -1.517 -2.019", "H 0.243 -2.202 0.777", "H -0.483 0.034 1.730", "H 3.423 -0.005 2.013", "H 3.226 2.149 1.186", "H 4.343 0.535 -0.042", "H 0.557 -0.603 -1.323", "H 1.356 0.208 -0.088", "H -1.536 2.376 -1.303", "H -0.274 1.534 -1.018"], "the products' complex": ["Si 0.261 1.910 0.803", "Si -1.595 0.544 0.310", "Si 1.291 -1.193 -1.919", "F -1.242 -0.181 2.044", "O 0.592 -2.062 2.368", "O -2.038 1.244 -1.261", "H -0.012 2.790 1.979", "H 0.681 2.820 -0.305", "H 1.466 1.107 1.165", "H -2.941 0.863 0.856", "H -1.322 -0.834 -0.197", "H 0.157 -1.977 -2.463", "H 0.944 0.249 -1.913", "H 2.488 -1.401 -2.772", "H 1.095 -2.081 1.540", "H 1.595 -1.639 -0.538", "H -0.085 -1.353 2.228", "H -1.336 1.194 -1.926"]}, "notes_on_the_results": {"doubts": ["The highest point of the climb is held point 1, and no saddle, so the barrier is only a rough one."]}, "run_times": ["search by a learned potential (OrbMol-v2) plus a model of solvation, 2 runs (11 to 18 atoms): 46 to 811 s each on 16 vCPUs (AMD EPYC).", "convergence of saddles, with the descents to their ends, by B3LYP-D4 in C-PCM water, in PySCF, 7 runs (18 atoms): 347 to 1,685 s each on 4 vCPUs (AMD EPYC, Intel Xeon).", "relaxation of the lowest candidates by B3LYP-D4 in C-PCM water, in PySCF, 9 runs (2 to 18 atoms): 12 to 312 s each on 4 vCPUs (AMD EPYC, Intel Xeon).", "vibrations by B3LYP-D4 in C-PCM water, in PySCF, 7 runs (18 atoms): 154 to 281 s each on 16 vCPUs (AMD EPYC, Intel Xeon).", "def2-TZVPD single points in PySCF, in four functionals in SMD water, and in ωB97M-V also in C-PCM and a vacuum, 13 runs (2 to 18 atoms): 11 to 308 s each on 4 vCPUs (AMD EPYC, Intel Xeon).", "vibrations by B3LYP-D4 in C-PCM water, in PySCF, 5 runs (2 to 11 atoms): 7 to 121 s each on 4 vCPUs (AMD EPYC).", "search by a learned potential (OrbMol-v2) plus a model of solvation, 4 runs (2 to 8 atoms): 11 to 398 s each on 4 vCPUs (AMD EPYC)."]}